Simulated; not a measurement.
{"formula": "NaBeBO3", "space_group": "P-1", "property": "Bader charges", "method": {"name": "r²SCAN, with Bader's analysis of the density", "program": "our DFT code", "known_error": "In our tests on over 100 crystals, our DFT code's and VASP's mean charges of an element differed by 0.01 e in the median, and by about 0.3 e at most, in perchlorates, where our DFT code's match a calculation with all the electrons."}, "notes": ["A Bader charge is not an oxidation state: in a salt it's usually smaller, and in an alloy it also counts how the atoms share the space.", "Our own script averages the atoms' charges, and gives any maximum of the density on a bond between two like atoms of a non-metal or metalloid to those atoms.", "The remaining notes are on the crystal's structure and ground state.", "The gap in r²SCAN is typically 20 to 30% too narrow, by our tests."], "values": {"mean_charges_e": {"Na": 0.88, "Be": 1.77, "B": 2.43, "O": -1.69}, "mean_basin_volumes_Å3": {"Na": 8.1, "Be": 1.4, "B": 1.6, "O": 15.8}}, "structure": {"cell": {"a": 4.684, "b": 4.795, "c": 6.126, "alpha": 95.76, "beta": 99.69, "gamma": 118.33}, "sites": [["Na", "2i", 0.1912, 0.3957, 0.1334], ["Be", "2i", 0.009, 0.1762, 0.6474], ["B", "2i", 0.3957, 0.8435, 0.7257], ["O", "2i", 0.1529, 0.9164, 0.6295], ["O", "2i", 0.2719, 0.9259, 0.2093], ["O", "2i", 0.2928, 0.5368, 0.7587]], "relaxed_in": "r²SCAN", "starting_structure": "a calculated one from the Alexandria database"}, "ground_state": {"method": "r²SCAN", "program": "our DFT code", "energy_above_hull_meV_per_atom": 31, "magnetic_order": "none"}, "run_times": {"this_property": ["Our DFT code, r²SCAN single point with Bader charges (12 atoms, 336 k-points): 13 s on 16 vCPUs (Intel Xeon)."]}}